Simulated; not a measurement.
{"formula": "Zr2NiAl2", "space_group": "C2/c", "property": "electric field gradients and quadrupole couplings", "method": {"name": "r²SCAN", "program": "our DFT code", "known_error": "In our tests on 74 crystals, 83 quadrupole couplings of various elements lay typically 10% from the measured ones, and within 25% four times in five, though small ones can be far off."}, "notes": ["The gradients are for atoms at rest. Vzz is the tensor's principal value of largest size. A coupling is the size of eQVzz/h, for the isotope's tabulated quadrupole moment Q (Stone, IAEA, INDC(NDS)-0833, 2021).", "The gradient at Ni is less sure than the known error says. In our repeats of gradients over 0.3 × 10²¹ V/m² that passed our other checks, our DFT code's and VASP's sizes differed by over a quarter at 17 of 48 sites of Ni and 12 of 44 of Ir, against 4% of all others."], "caution": "Some of these results are doubtful; see the notes after them.", "values": {"sites": {"Zr": {"Vzz_1e21_V_per_m2": 3.19, "asymmetry": 0.72, "isotope": "91Zr", "quadrupole_coupling_size_MHz": 13.6, "highest_NQR_line_MHz": 3.76}, "Ni": {"Vzz_1e21_V_per_m2": -3.21, "asymmetry": 0.05, "isotope": "61Ni", "quadrupole_coupling_size_MHz": 12.6, "highest_NQR_line_MHz": 6.29}, "Al": {"Vzz_1e21_V_per_m2": -1.51, "asymmetry": 0.69, "Vzz_axis": "at 45° to its shortest bond (to Ni)", "isotope": "27Al", "quadrupole_coupling_size_MHz": 5.36, "highest_NQR_line_MHz": 1.49}}}, "structure": {"cell": {"a": 9.477, "b": 5.509, "c": 6.896, "beta": 103.84}, "sites": [["Zr", "8f", 0.1425, 0.1046, 0.144], ["Ni", "4e", 0, 0.6909, 0.25], ["Al", "8f", 0.1237, 0.3881, 0.4902]], "relaxed_in": "r²SCAN", "starting_structure": "a calculated one from the Alexandria database"}, "ground_state": {"method": "r²SCAN", "program": "our DFT code", "energy_above_hull_meV_per_atom": 99, "magnetic_order": "none"}, "notes_on_the_results": {"notes": ["By Löwdin's projections, Al's p orbital along the axis of Vzz holds 0.93 electrons, and the two across it 0.81 each on average. These counts move charge from anions to cations, so they compare only between sites with like neighbours, and to about 0.03 electron. In our tests an imbalance of under 0.2 electron followed the gradient poorly.", "At Zr and Ni, a coarser mesh of k-points may change the gradient by up to a quarter, or by 0.04 × 10²¹ V/m² where it is small."]}, "run_times": {"this_property": ["Our DFT code, r²SCAN single point with electric field gradients, 2 runs (10 atoms): 42 s (1,152 k-points) and 53 s (2,400 k-points) on 16 vCPUs (Intel Xeon).", "Our DFT code, r²SCAN single point (10 atoms, 567 k-points): 9 s on 16 vCPUs (AMD EPYC).", "Together these used 28 vCPU-minutes."]}}